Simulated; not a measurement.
{"formula": "Y5Ru2Sb", "space_group": "I4/mcm", "property": "Mössbauer parameters", "of": {"nucleus": "121Sb"}, "method": {"name": "r²SCAN", "program": "dft", "known_error": "In our tests its isomer shifts missed 16 measured ones by 0.5 mm/s on average, and its quadrupole couplings missed 83 measured ones of various elements, three of them Sb's, by 10% in the median."}, "notes": ["The parameters are for atoms at rest. Velocities are for the γ ray of 37.13 keV. The coupling is eQVzz, for the ground level's tabulated quadrupole moment Q of −543 mb (Stone, IAEA, INDC(NDS)-0833, 2021).", "The isomer shift is against InSb, from the density at the nucleus by a straight line that is fitted to the measured shifts of 16 sites. In our tests that line put InSb itself at +0.47 mm/s, and not at zero. How well it ranks similar crystals hasn't been tested.", "Spin–orbit coupling is left out, which can move the gradients at and beside Sb. In our tests it moved some heavy elements' by next to nothing, and Bi's in Bi₂Se₃ by over half."], "caution": "Some of these results are doubtful; see the notes after them.", "structure": {"cell": {"a": 7.713, "c": 13.535}, "sites": [["Y", "4c", 0, 0, 0], ["Y", "16l", 0.1576, 0.6576, 0.1348], ["Ru", "8h", 0.3614, 0.8614, 0], ["Sb", "4a", 0, 0, 0.25]], "relaxed_in": "r²SCAN", "starting_structure": "a calculated one from the Alexandria database"}, "values": {"sites": {"Sb": {"isomer_shift_mm_per_s": 1.43, "quadrupole_coupling_mm_per_s": 0.11, "Vzz_1e21_V_per_m2": -0.25, "asymmetry": 0, "Vzz_axis": "along c (towards a neighbouring Y)"}}}, "ground_state": {"method": "r²SCAN", "program": "dft", "energy_above_hull_meV_per_atom": 31, "magnetic_order": "none"}, "notes_on_the_results": {"notes": ["At Sb, a coarser mesh of k-points changes the quadrupole coupling by 0.02 mm/s.", "By Löwdin's projections, Sb's valence shell holds 1.53 s and 3.98 p electrons, of which the p orbital along the axis of Vzz holds 1.31 electrons, and the two across it 1.33 each on average. These counts move charge from anions to cations, so they compare only between sites with like neighbours, and to about 0.03 electron. In our tests an imbalance of under 0.2 electron followed the gradient poorly. In a few test crystals an s electron was worth about −19 mm/s of shift, and a p electron +1."]}, "run_times": {"this_property": ["r²SCAN single point with electric field gradients (16 atoms, 600 k-points): 24 s on 16 vCPUs (AMD EPYC).", "r²SCAN single point with electric field gradients (16 atoms, 245 k-points): 25 s on 4 vCPUs (AMD EPYC).", "r²SCAN single point (16 atoms, 245 k-points): 39 s on 4 vCPUs (AMD EPYC).", "Together these used 11 vCPU-minutes."]}}